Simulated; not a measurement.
{"what": "Modifying a surface, as before an etch: N replaced by 3 F, on a rearranged form of bare β-Si₃N₄(0001)", "coverage": "2 exchanges in the cell, which is 1.3 per nm², or 2/3 for each (1×1) cell of the unreconstructed face", "series": "The coverage changes, through 1, 2, 3, 4, 6 and 8 in the cell.", "method": "Plane-wave PAW DFT in our DFT code, with a smooth cutoff centred on 570 eV, a Γ-centred 2×2 mesh, a dipole correction, and Gaussian smearing of 0.02 eV, extrapolated to zero. Slabs and gases were relaxed in r²SCAN+rVV10. RPBE, rev-vdW-DF2 and HSE06 are single points on the r²SCAN+rVV10 structures and lattice, and of those only rev-vdW-DF2 has dispersion. The cell keeps the untreated lattice, so a modified layer can be strained. Energies have no zero-point, thermal or spin–orbit terms, and none is a barrier. Each slab's energy had a search for lower electronic states, spin-polarised ones included (a lighter one in HSE06). Each gas is the lowest of a few shapes, in each functional's own lowest spin, which needn't be the measured ground state.", "starting_surface": "H₁₈N₆₀Si₄₅, over 149.9 Å². The slab was cut from the bulk crystal, with five atomic planes. Its lowest layers are held at the bulk's places, and their cut bonds are capped with H. Its top was annealed with the learned potential PET-MAD-S 1.6, and r²SCAN+rVV10 then chose among several forms. This is the cleaved face, whose threefold Si and twofold N atoms have states in the gap. The crystal's own narrow channels run straight through the slab, to its held back. All that, and any count in its name, describes the surface as it was first made. A further search with nothing added, on learned potentials and then in DFT, found a rearranged form, which is the start here. Its energy against the first, in eV a cell, is -1.51 in r²SCAN+rVV10, -1.93 in RPBE and -1.71 in rev-vdW-DF2. Back bonds broken: 3 Si–N. New ones: 9 Si–N. Pairs of tetrahedra that share an edge, which may be unusually reactive: 9, against 0 at first. Atoms other than H, N, O, S and halogens that lie over 1.2 Å from the first places that they best match: 3 Si (up to 2.2 Å). A real surface needn't have this form.", "search": "Basin hopping with short anneals, on the learned potentials PET-MAD-XS and PET-MAD-S (1.6), which have no spin, tried 5,723 structures, with the added atoms on the surface, in its bonds and beneath it. From the lowest, 200 more were tried on another learned potential. The lowest from a search that began on the surface as it was first made was a start and a candidate too. The lowest structures with other added elements were also tried here, first on a learned potential. The structure shown was missed by this coverage's own search, and made from the lowest with another element in the added one's place. The surface's own atoms could move, but none was added or lost beyond the exchange, which fixes only the net composition. A structure didn't count if a molecule had come off, if two like added atoms had bonded, if one lay among the held atoms, or if it stood over 6 Å above the starting top. DFT calculated 20 of them and relaxed 4, with PET-MAD-S choosing the optimiser's steps. The lowest in this cell needn't be the real surface's form, nor one that it can reach.", "known_errors": "This surface's values haven't been checked against measurements. On elemental metals, r²SCAN+rVV10 overbound 14 measured adatoms by a mean 12% of their bonds (0.41 eV), and RPBE erred by 5%. Against nine measured enthalpies of reactions among main-group gases, the bare electronic energies were off by a mean 2% (0.16 eV) in r²SCAN+rVV10, 8% in RPBE, 5% in rev-vdW-DF2 and 2% in HSE06. Against four of tungsten's fluorides, which also lack spin–orbit coupling, r²SCAN+rVV10 overbound by a mean 7% (0.9 eV). Removal energies haven't been checked against measurements, and aren't etch rates. They can jump by several eV between coverages, with how well the hole heals. Of about 1,600 whose remaining atoms another calculation also reached, a fifth were over 10% lower with the rest in its lowest known form. RPBE's removal energies can be far below the others'. In one test each on Si, TiN and HfO₂, relaxing the slabs in RPBE at its own volume raised them by 1, 5 and 19% (up to 0.65 eV), which closed under a fifth of that difference. A second search, twice as hard and from another seed, ended over 0.05 eV a cell above or below the first in 3 of 78 plain overlayers, and in 33 of 76 rebuilt layers. Those 33 differed by a median 3% of the mean reaction energy (0.04 eV), and four by over 10%. On the same structures and one k-point, VASP differed from our DFT code by a mean 0.7% in both 173 reaction energies (0.01 eV) and 100 removal energies (0.03 eV). Lower structures can still have been missed. A rebuilt layer's shift of levels depends on the structure that its search ended in, which all the methods share. In 76 such layers a second search moved it by a mean 22% (0.24 eV) in r²SCAN+rVV10, and by up to 2 eV, with a change of sign. It moved 78 plain overlayers' shifts by a mean 4%, and seven of those by 0.05 to 0.5 eV.", "lowest_structure_in_r²SCAN+rVV10": "Back bonds broken in the cell, besides those of the atoms that were exchanged: 5. Added atoms that lie beneath a neighbour: 0. Atoms other than H, N, O, S and halogens that lie over 1.2 Å from the starting places that they best match: 4 Si (up to 1.7 Å). New bonds among the surface's own atoms: 5 Si–N. These changes count from the rearranged start. Of the back bonds of the surface as it was first made it breaks fewer (4), so some may only undo that rearrangement.", "reaction_energies_eV (negative is downhill)": [{"reaction": "N(surface) + 3 HF(g) → 3 F(surface) + NH₃(g)", "mean_from_the_starting_surface": {"r²SCAN+rVV10": -8.99, "RPBE": -7.71, "rev-vdW-DF2": -8.18, "HSE06": -8.66}, "methods_on_its_sign": "they agree", "mean_from_1_to_2_in_the_cell": {"r²SCAN+rVV10": -9.65, "RPBE": -8.38, "rev-vdW-DF2": -8.94, "HSE06": -9.35}}, {"reaction": "N(surface) + 3/2 F₂(g) → 3 F(surface) + 1/2 N₂(g)", "mean_from_the_starting_surface": {"r²SCAN+rVV10": -16.44, "RPBE": -15.0, "rev-vdW-DF2": -15.47, "HSE06": -16.27}, "methods_on_its_sign": "they agree"}], "taking_off_an_atom": {"about": "The energy to take one atom of the surface into the gas, alone or with ligands from within 5 Å. PET-MAD-S ranked up to 12 unlike atoms that have enough within that reach, mostly with only their own and the nearest others, and DFT relaxed what the easiest of those left behind. That had no further search, so each value is an upper bound on its reaction's energy in this cell. A lone atom was taken from a modified site. Bonds and moves are net changes, since a like atom can drop into the hole. Only these products were tried.", "from_this_surface": [{"leaves_as": "SiF₄(g)", "its_unpaired_electrons_in_r²SCAN+rVV10": 0, "energy_eV": {"r²SCAN+rVV10": 10.02, "RPBE": 8.4, "rev-vdW-DF2": 9.33, "HSE06": 9.74}, "methods_on_the_sign": "they agree", "bonds_cut": {"Si–N": 3, "Si–F": 3}, "its_ligands": "It had 1 of its 4 ligands, and took 3 from other atoms.", "atoms_tried": 5, "largest_move_of_the_rest_Å": 0.59}]}, "the_modified_layer": {"about": "All in r²SCAN+rVV10, as means over each group. For the surface's own atoms, two numbers are the values before and after the modification. Bonds are judged by distance. A back bond joins two of the starting surface's atoms, other than H and terminal groups, and counts as broken once it's 25% longer or another atom has gone into it. ICOHP (more negative for a stronger covalent bond, and not a bond energy) and the bond order ICOBI come from our DFT code's own, still provisional projection, and compare only between bonds of the same elements. Bader's charges are left out where their basins are in doubt. Löwdin's depend on the projection, and show only trends.", "added_atoms": [{"atoms": "6 F, bonded to 1 Si", "height_over_those_Å": 1.3, "Bader_charge_e": -0.87, "Löwdin_charge_e": -0.46, "F–Si": {"length_Å": 1.576, "ICOHP_eV": -8.97, "ICOBI": 0.68}}], "lowest_and_highest_added_atom_over_the_starting_top_Å": [0.69, 0.78], "mean_distance_to_the_nearest_like_added_atom_Å": {"F": 3.69}, "the_surface's_atoms": [{"atoms": "6 Si, bonded to 1 F of the added atoms", "rise_Å": 0.16, "Bader_charge_e": [3.09, 3.25], "change_of_Löwdin_charge_e": 0.2, "back_bonds_an_atom": {"before": 3.7, "kept": 2.7, "broken": 0.3, "lost_in_the_exchange": 0.7, "new": {"N": 0.3}}, "kept_back_bonds": {"to": "N", "length_Å": [1.771, 1.725], "ICOHP_eV": [-7.5, -8.18], "ICOBI": [0.774, 0.798]}}], "broken_back_bonds_in_the_cell": 5}, "levels_eV": {"about": "The edges are the highest filled and lowest empty levels on the mesh, from the vacuum over the top face. The whole slab's are often states of its untreated back, so the upper half's take only levels with a third or more of their weight above about the starting slab's middle, and can jump by 1 eV or more as a level crosses that share. They are a thin slab's, which may be surface states, and aren't the bulk's ionisation energy or electron affinity.", "edges": {"r²SCAN+rVV10": {"before": {"whole_slab": [-6.38, -3.11], "upper_half": [-6.38, -3.11]}, "after": {"whole_slab": [-7.08, -3.68], "upper_half": [-7.08, -3.68]}}, "HSE06": {"before": {"whole_slab": [-6.97, -2.82], "upper_half": [-6.97, -2.82]}, "after": {"whole_slab": [-7.73, -3.44], "upper_half": [-7.73, -3.44]}}}, "rise_of_the_vacuum_level_over_the_held_atoms'_potential": {"r²SCAN+rVV10": 0.55, "RPBE": 0.54, "rev-vdW-DF2": 0.53, "HSE06": 0.6}}, "other_structures": {"others_that_r²SCAN+rVV10_relaxed_to_within_0.01_to_0.2_eV_a_cell": 1, "some_with_other_sites_or_bonds (which needn't be the next lowest)": [{"r²SCAN+rVV10_energy_above_this_one_eV_a_cell": 0.17, "added_atoms": "6 F bonded to 1 Si. Broken bonds of the surface's own: 3. New ones: 2."}]}, "structure": {"about": "Relaxed in r²SCAN+rVV10, in Cartesian Å, and without its 60 deepest atoms.", "cell": [[13.158, 0.0, 0.0], [-6.579, 11.395, 0.0], [0.0, 0.0, 27.0]], "added": ["F 2.10 9.13 10.27", "F 3.94 4.72 10.26", "F 1.73 1.76 10.25", "F 6.76 8.85 10.25", "F -2.43 8.37 10.24", "F 0.75 4.89 10.18"], "others": ["N 9.44 0.57 9.53", "Si 1.00 1.14 9.00", "N -0.65 1.57 8.98", "Si -1.54 8.07 8.97", "Si 0.52 5.84 8.95", "N 8.37 3.14 8.92", "Si 4.75 4.65 8.91", "Si 1.45 8.70 8.91", "N -1.13 6.43 8.90", "Si 11.00 0.47 8.90", "Si 6.69 9.67 8.89", "Si 8.26 1.45 8.86", "N -0.20 9.19 8.84", "N -5.20 10.83 8.84", "N 6.15 5.70 8.84", "N 1.76 6.97 8.77", "N 5.03 10.24 8.77", "N 5.64 3.22 8.61", "Si 7.14 4.31 8.48", "N 4.45 0.12 7.84", "N 4.36 7.61 7.75", "N -2.16 3.85 7.71", "Si 5.33 1.75 7.66", "N 7.00 1.14 7.64", "Si 5.97 7.00 7.64", "Si -3.95 11.24 7.61", "N 6.87 8.53 7.61", "Si 4.10 9.30 7.59", "N 3.76 5.01 7.59", "Si -1.11 10.06 7.58", "N 2.33 9.33 7.58", "N 1.98 1.47 7.57", "Si 3.00 6.58 7.57", "N -2.26 8.72 7.53", "Si -1.21 2.38 7.53", "Si -1.40 5.38 7.52", "Si 9.31 3.64 7.52", "N 0.28 4.96 7.48", "N 8.36 5.06 7.45", "N 10.76 1.18 7.33", "N 4.71 2.46 6.16", "N -4.40 10.37 6.14", "Si 7.75 8.91 6.13", "N -1.95 6.23 6.12", "Si -2.66 7.82 6.12", "Si 3.85 4.02 6.12", "N -0.18 9.99 6.11", "Si 1.50 2.20 6.11", "N -0.22 2.40 6.11", "Si 1.56 9.84 6.09", "N 8.76 2.77 6.09", "N 6.38 6.30 6.08", "N -4.34 7.56 6.07", "Si 8.09 6.01 6.07", "Si 7.78 1.36 6.07", "N 4.52 10.02 6.06", "N 2.18 6.52 6.05", "Si 1.18 5.10 6.04", "Si 10.44 0.22 6.01", "N 2.19 3.73 5.95", "N 8.77 0.01 5.94"]}, "run_times": ["r²SCAN+rVV10 relaxation of the starting surface in our DFT code, with other functionals' single points, 2 runs (123 atoms): 472 to 1,099 s each on 16 vCPUs (AMD EPYC, Intel Xeon).", "r²SCAN+rVV10 relaxations of a gas in our DFT code, with other functionals' single points, 5 runs (2 to 5 atoms): 56 to 1,851 s each on 8 vCPUs (AMD EPYC).", "relaxations with the treatment undone, on the learned potential PET-MAD-S (1.6): 190 s on 16 vCPUs (AMD EPYC).", "HSE06 single points in our DFT code, from r²SCAN+rVV10's states, 2 runs (123 to 127 atoms): 32 to 58 s each on one H100.", "basin hopping on the learned potentials PET-MAD-XS and PET-MAD-S (1.6), 3 runs (127 atoms): 1,297 to 1,680 s each on 16 vCPUs (Intel Xeon).", "random changes to structures, with no calculation: 10 s on 4 vCPUs (AMD EPYC).", "relaxations with a learned potential, and not DFT, 3 runs (127 atoms): 1 to 13 s each on one shared H100.", "r²SCAN+rVV10 relaxations of a coverage's candidates in our DFT code, with other functionals' single points, 2 runs (127 atoms): 365 to 1,240 s each on 16 vCPUs (AMD EPYC).", "r²SCAN+rVV10 relaxations of the surfaces that products leave behind, in our DFT code, with other functionals' single points (122 atoms): 517 s on 16 vCPUs (AMD EPYC)."]}